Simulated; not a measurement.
{"series": "Core levels after adsorption of SiH3Cl on bare silicides and aluminides", "what_changes": "the compound", "about": "These values are gathered from the members' own records, and the series may have further members that aren't given here. A pair of members is compared in the methods that have both. The methods disagree on it if two put it in opposite orders, each by more than any stated margin, and it's otherwise too close to tell if one is within that margin. Signs are counted likewise. A percentage is null where the mean size is within the margin. Agreement between methods doesn't show that they're right.", "quantities": [{"quantity": "Si 2p3/2 binding energy from the Fermi level, in eV", "methods_and_checks": ["Plane-wave PAW DFT in VASP 6.6.1, as the difference of total energies with and without a core hole, corrected on a surface for the hole's periodic images. Each functional takes the same structure, which r²SCAN+rVV10 in our DFT code relaxed, mostly from a learned potential's proposal. Each element's binding energies are tied to one measured line, so the functionals' agreement on their size shows little, and it's their changes between members that test them. The runs have a frozen core, and on our test molecules r²SCAN's 2p shifts of Al, Si, P and S were on average 6 to 7% larger than all-electron PySCF's, by up to 0.6 eV, and some metals' were off by as large a share or more. A small shift whose initial- and final-state parts nearly cancel can be off by a larger one. A member with unlike atoms of an element gives the sort that its note names. Unless the quantity names an element, that atom can be of another element from one member to the next, as the one that binds comes first. Outside metals each face has its own zero, its vacuum level, so a change of binding energy between faces includes that of their potentials, and spectra wouldn't show it as it stands. Members can differ in their site and coverage, and their own records have the known errors."], "members": [{"member": "bare C54-TiSi₂(001)", "note": "2p3/2 of Si in SiH3Cl, bonded to 3 H and Cl, and to Ti of the surface; its sort is unchecked against measurements", "r²SCAN": 100.45, "RPBE": 100.44, "PBEsol": 100.45}, {"member": "bare NiSi(010), in the setting Pnma, whose b is the shortest axis", "note": "2p3/2 of Si in SiH3Cl, bonded to 3 H and Cl, and to Si of the surface; its own record has a doubt; its sort is unchecked against measurements", "r²SCAN": 100.16, "RPBE": 100.16, "PBEsol": 100.18}, {"member": "bare NiAl(110)", "note": "2p3/2 of Si in SiH3Cl, bonded to 3 H and Cl, and to 2 Ni of the surface; its own record has a doubt; its sort is unchecked against measurements", "r²SCAN": 100.77, "RPBE": 100.76, "PBEsol": 100.77}], "agreement": {"margin": 0.1, "all methods": {"on_each_member's_sign": {"agree": 3, "disagree": 0}, "on_each_pair's_order": {"agree": 3, "disagree": 0}}, "RPBE against r²SCAN": {"on_each_member's_sign": {"agree": 3, "disagree": 0}, "on_each_pair's_order": {"agree": 3, "disagree": 0}, "mean_difference": -0.00667, "mean_absolute_difference_as_percent_of_the_mean_size": 0.0, "mean_absolute_difference_in_changes_between_members_as_percent_of_their_mean_size": 1.6}, "PBEsol against r²SCAN": {"on_each_member's_sign": {"agree": 3, "disagree": 0}, "on_each_pair's_order": {"agree": 3, "disagree": 0}, "mean_difference": 0.00667, "mean_absolute_difference_as_percent_of_the_mean_size": 0.0, "mean_absolute_difference_in_changes_between_members_as_percent_of_their_mean_size": 3.3}}}, {"quantity": "shift from free SiH3Cl's Si bonded to 3 H and Cl, in eV", "methods_and_checks": ["Plane-wave PAW DFT in VASP 6.6.1, as the difference of total energies with and without a core hole, corrected on a surface for the hole's periodic images. Each functional takes the same structure, which r²SCAN+rVV10 in our DFT code relaxed, mostly from a learned potential's proposal. Each element's binding energies are tied to one measured line, so the functionals' agreement on their size shows little, and it's their changes between members that test them. The runs have a frozen core, and on our test molecules r²SCAN's 2p shifts of Al, Si, P and S were on average 6 to 7% larger than all-electron PySCF's, by up to 0.6 eV, and some metals' were off by as large a share or more. A small shift whose initial- and final-state parts nearly cancel can be off by a larger one. A member with unlike atoms of an element gives the sort that its note names. Unless the quantity names an element, that atom can be of another element from one member to the next, as the one that binds comes first. Outside metals each face has its own zero, its vacuum level, so a change of binding energy between faces includes that of their potentials, and spectra wouldn't show it as it stands. Members can differ in their site and coverage, and their own records have the known errors."], "members": [{"member": "bare C54-TiSi₂(001)", "note": "2p3/2 of Si in SiH3Cl, bonded to 3 H and Cl, and to Ti of the surface; counted from free SiH3Cl's Si bonded to 3 H and Cl; its sort is unchecked against measurements", "r²SCAN": -3.84, "RPBE": -3.87, "PBEsol": -3.7}, {"member": "bare NiSi(010), in the setting Pnma, whose b is the shortest axis", "note": "2p3/2 of Si in SiH3Cl, bonded to 3 H and Cl, and to Si of the surface; counted from free SiH3Cl's Si bonded to 3 H and Cl; its own record has a doubt; its sort is unchecked against measurements", "r²SCAN": -3.17, "RPBE": -3.27, "PBEsol": -3.09}, {"member": "bare NiAl(110)", "note": "2p3/2 of Si in SiH3Cl, bonded to 3 H and Cl, and to 2 Ni of the surface; counted from free SiH3Cl's Si bonded to 3 H and Cl; its own record has a doubt; its sort is unchecked against measurements", "r²SCAN": -2.45, "RPBE": -2.59, "PBEsol": -2.42}], "agreement": {"margin": 0.1, "all methods": {"on_each_member's_sign": {"agree": 3, "disagree": 0}, "on_each_pair's_order": {"agree": 3, "disagree": 0}}, "RPBE against r²SCAN": {"on_each_member's_sign": {"agree": 3, "disagree": 0}, "on_each_pair's_order": {"agree": 3, "disagree": 0}, "mean_difference": -0.09, "mean_absolute_difference_as_percent_of_the_mean_size": 2.9, "mean_absolute_difference_in_changes_between_members_as_percent_of_their_mean_size": 7.9}, "PBEsol against r²SCAN": {"on_each_member's_sign": {"agree": 3, "disagree": 0}, "on_each_pair's_order": {"agree": 3, "disagree": 0}, "mean_difference": 0.0833, "mean_absolute_difference_as_percent_of_the_mean_size": 2.6, "mean_absolute_difference_in_changes_between_members_as_percent_of_their_mean_size": 7.9}}}, {"quantity": "Cl 2p3/2 binding energy from the Fermi level, in eV", "methods_and_checks": ["Plane-wave PAW DFT in VASP 6.6.1, as the difference of total energies with and without a core hole, corrected on a surface for the hole's periodic images. Each functional takes the same structure, which r²SCAN+rVV10 in our DFT code relaxed, mostly from a learned potential's proposal. Each element's binding energies are tied to one measured line, so the functionals' agreement on their size shows little, and it's their changes between members that test them. The runs have a frozen core, and on our test molecules r²SCAN's 2p shifts of Al, Si, P and S were on average 6 to 7% larger than all-electron PySCF's, by up to 0.6 eV, and some metals' were off by as large a share or more. A small shift whose initial- and final-state parts nearly cancel can be off by a larger one. A member with unlike atoms of an element gives the sort that its note names. Unless the quantity names an element, that atom can be of another element from one member to the next, as the one that binds comes first. Outside metals each face has its own zero, its vacuum level, so a change of binding energy between faces includes that of their potentials, and spectra wouldn't show it as it stands. Members can differ in their site and coverage, and their own records have the known errors."], "members": [{"member": "bare C54-TiSi₂(001)", "note": "2p3/2 of Cl in SiH3Cl, bonded to Si; its sort is unchecked against measurements", "r²SCAN": 198.74, "RPBE": 198.74, "PBEsol": 198.75}, {"member": "bare NiSi(010), in the setting Pnma, whose b is the shortest axis", "note": "2p3/2 of Cl in SiH3Cl, bonded to Si, and to Ni of the surface; its own record has a doubt; its sort is unchecked against measurements", "r²SCAN": 198.09, "RPBE": 198.14, "PBEsol": 198.19}, {"member": "bare NiAl(110)", "note": "2p3/2 of Cl in SiH3Cl, bonded to Si; its own record has a doubt; its sort is unchecked against measurements", "r²SCAN": 199.03, "RPBE": 199.04, "PBEsol": 199.05}], "agreement": {"margin": 0.1, "all methods": {"on_each_member's_sign": {"agree": 3, "disagree": 0}, "on_each_pair's_order": {"agree": 3, "disagree": 0}}, "RPBE against r²SCAN": {"on_each_member's_sign": {"agree": 3, "disagree": 0}, "on_each_pair's_order": {"agree": 3, "disagree": 0}, "mean_difference": 0.02, "mean_absolute_difference_as_percent_of_the_mean_size": 0.0, "mean_absolute_difference_in_changes_between_members_as_percent_of_their_mean_size": 5.3}, "PBEsol against r²SCAN": {"on_each_member's_sign": {"agree": 3, "disagree": 0}, "on_each_pair's_order": {"agree": 3, "disagree": 0}, "mean_difference": 0.0433, "mean_absolute_difference_as_percent_of_the_mean_size": 0.0, "mean_absolute_difference_in_changes_between_members_as_percent_of_their_mean_size": 9.6}}}, {"quantity": "shift from free SiH3Cl's Cl bonded to Si, in eV", "methods_and_checks": ["Plane-wave PAW DFT in VASP 6.6.1, as the difference of total energies with and without a core hole, corrected on a surface for the hole's periodic images. Each functional takes the same structure, which r²SCAN+rVV10 in our DFT code relaxed, mostly from a learned potential's proposal. Each element's binding energies are tied to one measured line, so the functionals' agreement on their size shows little, and it's their changes between members that test them. The runs have a frozen core, and on our test molecules r²SCAN's 2p shifts of Al, Si, P and S were on average 6 to 7% larger than all-electron PySCF's, by up to 0.6 eV, and some metals' were off by as large a share or more. A small shift whose initial- and final-state parts nearly cancel can be off by a larger one. A member with unlike atoms of an element gives the sort that its note names. Unless the quantity names an element, that atom can be of another element from one member to the next, as the one that binds comes first. Outside metals each face has its own zero, its vacuum level, so a change of binding energy between faces includes that of their potentials, and spectra wouldn't show it as it stands. Members can differ in their site and coverage, and their own records have the known errors."], "members": [{"member": "bare C54-TiSi₂(001)", "note": "2p3/2 of Cl in SiH3Cl, bonded to Si; counted from free SiH3Cl's Cl bonded to Si; its sort is unchecked against measurements", "r²SCAN": -3.76, "RPBE": -3.82, "PBEsol": -3.68}, {"member": "bare NiSi(010), in the setting Pnma, whose b is the shortest axis", "note": "2p3/2 of Cl in SiH3Cl, bonded to Si, and to Ni of the surface; counted from free SiH3Cl's Cl bonded to Si; its own record has a doubt; its sort is unchecked against measurements", "r²SCAN": -3.45, "RPBE": -3.54, "PBEsol": -3.36}, {"member": "bare NiAl(110)", "note": "2p3/2 of Cl in SiH3Cl, bonded to Si; counted from free SiH3Cl's Cl bonded to Si; its own record has a doubt; its sort is unchecked against measurements", "r²SCAN": -2.41, "RPBE": -2.56, "PBEsol": -2.42}], "agreement": {"margin": 0.1, "all methods": {"on_each_member's_sign": {"agree": 3, "disagree": 0}, "on_each_pair's_order": {"agree": 3, "disagree": 0}}, "RPBE against r²SCAN": {"on_each_member's_sign": {"agree": 3, "disagree": 0}, "on_each_pair's_order": {"agree": 3, "disagree": 0}, "mean_difference": -0.1, "mean_absolute_difference_as_percent_of_the_mean_size": 3.1, "mean_absolute_difference_in_changes_between_members_as_percent_of_their_mean_size": 6.7}, "PBEsol against r²SCAN": {"on_each_member's_sign": {"agree": 3, "disagree": 0}, "on_each_pair's_order": {"agree": 3, "disagree": 0}, "mean_difference": 0.0533, "mean_absolute_difference_as_percent_of_the_mean_size": 1.9, "mean_absolute_difference_in_changes_between_members_as_percent_of_their_mean_size": 7.4}}}, {"quantity": "shift from the substrate's own line, of a surface atom that the species has changed, in eV", "methods_and_checks": ["Plane-wave PAW DFT in VASP 6.6.1, as the difference of total energies with and without a core hole, corrected on a surface for the hole's periodic images. Each functional takes the same structure, which r²SCAN+rVV10 in our DFT code relaxed, mostly from a learned potential's proposal. Each element's binding energies are tied to one measured line, so the functionals' agreement on their size shows little, and it's their changes between members that test them. The runs have a frozen core, and on our test molecules r²SCAN's 2p shifts of Al, Si, P and S were on average 6 to 7% larger than all-electron PySCF's, by up to 0.6 eV, and some metals' were off by as large a share or more. A small shift whose initial- and final-state parts nearly cancel can be off by a larger one. A member with unlike atoms of an element gives the sort that its note names. Unless the quantity names an element, that atom can be of another element from one member to the next, as the one that binds comes first. Outside metals each face has its own zero, its vacuum level, so a change of binding energy between faces includes that of their potentials, and spectra wouldn't show it as it stands. Members can differ in their site and coverage, and their own records have the known errors."], "members": [{"member": "bare C54-TiSi₂(001)", "note": "2p3/2 of surface Ti bonded to H and 7 Si, and to Si of the species; its sort is unchecked against measurements", "r²SCAN": 0.53, "RPBE": 0.49, "PBEsol": 0.47}, {"member": "bare NiSi(010), in the setting Pnma, whose b is the shortest axis", "note": "2p3/2 of surface Ni bonded to 4 Si, and to Cl of the species; its own record has a doubt; its sort is unchecked against measurements", "r²SCAN": -0.82, "RPBE": -0.8, "PBEsol": -0.79}, {"member": "bare NiAl(110)", "note": "2p3/2 of surface Ni bonded to H, 6 Al and 4 Ni, and to Si of the species; its own record has a doubt; its sort is unchecked against measurements", "r²SCAN": 0.54, "RPBE": 0.49, "PBEsol": 0.48}], "agreement": {"margin": 0.1, "all methods": {"on_each_member's_sign": {"agree": 3, "disagree": 0}, "on_each_pair's_order": {"agree": 2, "disagree": 0, "too_close_to_tell": 1}}, "RPBE against r²SCAN": {"on_each_member's_sign": {"agree": 3, "disagree": 0}, "on_each_pair's_order": {"agree": 2, "disagree": 0, "too_close_to_tell": 1}, "mean_difference": -0.0233, "mean_absolute_difference_as_percent_of_the_mean_size": 5.8, "mean_absolute_difference_in_changes_between_members_as_percent_of_their_mean_size": 5.1}, "PBEsol against r²SCAN": {"on_each_member's_sign": {"agree": 3, "disagree": 0}, "on_each_pair's_order": {"agree": 2, "disagree": 0, "too_close_to_tell": 1}, "mean_difference": -0.03, "mean_absolute_difference_as_percent_of_the_mean_size": 7.9, "mean_absolute_difference_in_changes_between_members_as_percent_of_their_mean_size": 6.6}}}]}